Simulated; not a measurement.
{"formula": "Li5TcN4", "space_group": "Pmmn", "property": "spin–orbit splittings at the band edges", "method": {"name": "r²SCAN with spin–orbit coupling", "program": "dft", "known_error": "In our tests on 11 semiconductors with no atom heavier than tellurium, r²SCAN's split-off energies were typically 5% under the measured ones (in Carrier and Wei, arXiv:cond-mat/0403409), while its gaps are usually too narrow, and its spin splittings have had only one test against measurement (Sakano et al., arXiv:1205.3005)."}, "notes": ["The bands, and so the gap, were made self-consistent with spin–orbit coupling, with no atom moved.", "The crystal has an inversion, which with time reversal keeps every level twofold, so no band's spins are split.", "The remaining notes are on the crystal's structure and ground state.", "The gap in r²SCAN is typically 20 to 30% too narrow, by our tests."], "values": {"r²SCAN_gap_without_the_coupling_eV": 2.61, "r²SCAN_gap_with_the_coupling_eV": 2.61, "valence_top_at": "Γ", "conduction_bottom_at": "Γ", "valence_spin_splitting_meV": 0, "valence_spin_splitting_coefficient_α_eV_Å": 0, "conduction_spin_splitting_meV": 0, "conduction_spin_splitting_coefficient_α_eV_Å": 0}, "structure": {"origin_choice": 2, "cell": {"a": 6.568, "b": 6.653, "c": 4.857}, "sites": [["Li", "2a", 0.25, 0.25, 0.1967], ["Li", "8g", 0.0116, 0.5504, 0.2551], ["Tc", "2b", 0.25, 0.75, 0.7774], ["N", "4e", 0.25, 0.522, 0.9803], ["N", "4f", 0.5205, 0.25, 0.4256]], "relaxed_in": "r²SCAN", "starting_structure": "a guess, made by putting other elements into another crystal's structure, and relaxing or resizing it with learned potentials"}, "ground_state": {"method": "r²SCAN", "program": "dft", "energy_above_hull_meV_per_atom": 0, "magnetic_order": "none"}, "notes_on_the_results": {"notes": ["Without the coupling, neither edge is a threefold level that lies clear of the other bands, so no split-off energy is given."]}, "run_times": {"this_property": ["r²SCAN+SOC single point with band energies (20 atoms, 48 k-points, with a search for the band edges over many further k-points): 14 s on 16 vCPUs (Intel Xeon)."]}}